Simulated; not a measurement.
{"formula": "C15H13Cl3EuN3O", "space_group": "P-1", "property": "electric field gradients and quadrupole couplings", "method": {"name": "r²SCAN+rVV10", "program": "dft", "known_error": "In our tests on 74 crystals, none a known magnet or with a U, 83 quadrupole couplings lay typically 10% from the measured ones, but small ones can be far off, and in four salts with nearly degenerate d orbitals Fe's Mössbauer splittings were mostly 1.6 to 3 times too large."}, "notes": ["The gradients are for atoms at rest. Vzz is the tensor's principal value of largest size. A coupling is the size of eQVzz/h, for the isotope's tabulated quadrupole moment Q (Stone, IAEA, INDC(NDS)-0833, 2021). A site's number counts its element's sites in the structure's order.", "Spin–orbit coupling is left out, which can move the gradients at and beside Eu. In our tests it moved some heavy elements' by next to nothing, and Bi's in Bi₂Se₃ by over half.", "The gradients are those of the magnetic state, whose order, uneven filling of the orbitals or slight distortion can give a site a gradient or an asymmetry that the structure's symmetry forbids. Where it makes a site's atoms differ, the largest is given. An NQR line leaves out the hyperfine field of that order, which would split it.", "Our tests had no ²H, and no ¹⁴N in a molecule. Where water or a CH₃, NH₃ or NH₄ group turns, a measured coupling is an average, and can be far smaller.", "The remaining notes are on the crystal's structure and ground state.", "r²SCAN puts Eu's filled 4f levels too high, which narrows the gap of a compound of divalent Eu or closes it, and its volume can be 5% too small. It also binds trivalent Eu too weakly, by about 0.6 eV for each Eu atom beyond its usual error, in our test against measurement.", "Beside the open 4f shell of trivalent Ce, Eu or Yb, the gap in r²SCAN+rVV10 usually opens at the 4f levels, and was 4 to 8 times too narrow in our tests on five oxides.", "r²SCAN+rVV10 can choose the wrong magnetic order, or give one to a crystal that really has none."], "caution": "Some of these results are doubtful; see the notes after them.", "values": {"sites": {"N1": {"Vzz_1e21_V_per_m2": -7.97, "asymmetry": 0.17, "isotope": "14N", "quadrupole_coupling_size_MHz": 3.94, "highest_NQR_line_MHz": 3.12}, "N2": {"Vzz_1e21_V_per_m2": -7.48, "asymmetry": 0.02, "isotope": "14N", "quadrupole_coupling_size_MHz": 3.7, "highest_NQR_line_MHz": 2.79}, "N3": {"Vzz_1e21_V_per_m2": -7.47, "asymmetry": 0.1, "isotope": "14N", "quadrupole_coupling_size_MHz": 3.69, "highest_NQR_line_MHz": 2.87}, "H1": {"Vzz_1e21_V_per_m2": 3.58, "asymmetry": 0.12, "isotope": "2H", "quadrupole_coupling_size_MHz": 0.247, "highest_NQR_line_MHz": 0.193}, "H2": {"Vzz_1e21_V_per_m2": 2.86, "asymmetry": 0.08, "isotope": "2H", "quadrupole_coupling_size_MHz": 0.198, "highest_NQR_line_MHz": 0.152}, "H3": {"Vzz_1e21_V_per_m2": 3.68, "asymmetry": 0.12, "isotope": "2H", "quadrupole_coupling_size_MHz": 0.254, "highest_NQR_line_MHz": 0.198}, "H4": {"Vzz_1e21_V_per_m2": 2.76, "asymmetry": 0.07, "isotope": "2H", "quadrupole_coupling_size_MHz": 0.191, "highest_NQR_line_MHz": 0.146}, "H5": {"Vzz_1e21_V_per_m2": 2.71, "asymmetry": 0.03, "isotope": "2H", "quadrupole_coupling_size_MHz": 0.187, "highest_NQR_line_MHz": 0.142}, "H6": {"Vzz_1e21_V_per_m2": 2.8, "asymmetry": 0.08, "isotope": "2H", "quadrupole_coupling_size_MHz": 0.194, "highest_NQR_line_MHz": 0.149}, "H7": {"Vzz_1e21_V_per_m2": 2.73, "asymmetry": 0.07, "isotope": "2H", "quadrupole_coupling_size_MHz": 0.188, "highest_NQR_line_MHz": 0.145}, "H8": {"Vzz_1e21_V_per_m2": 2.84, "asymmetry": 0.04, "isotope": "2H", "quadrupole_coupling_size_MHz": 0.196, "highest_NQR_line_MHz": 0.149}, "H9": {"Vzz_1e21_V_per_m2": 2.77, "asymmetry": 0.08, "isotope": "2H", "quadrupole_coupling_size_MHz": 0.191, "highest_NQR_line_MHz": 0.147}, "H10": {"Vzz_1e21_V_per_m2": 2.9, "asymmetry": 0.06, "isotope": "2H", "quadrupole_coupling_size_MHz": 0.201, "highest_NQR_line_MHz": 0.153}, "H11": {"Vzz_1e21_V_per_m2": 2.75, "asymmetry": 0.07, "isotope": "2H", "quadrupole_coupling_size_MHz": 0.19, "highest_NQR_line_MHz": 0.146}, "H12": {"Vzz_1e21_V_per_m2": 2.81, "asymmetry": 0.04, "isotope": "2H", "quadrupole_coupling_size_MHz": 0.194, "highest_NQR_line_MHz": 0.148}, "H13": {"Vzz_1e21_V_per_m2": 2.81, "asymmetry": 0.06, "isotope": "2H", "quadrupole_coupling_size_MHz": 0.194, "highest_NQR_line_MHz": 0.148}, "Eu": {"Vzz_1e21_V_per_m2": null}, "C1": {"Vzz_1e21_V_per_m2": 2.28, "asymmetry": 0.84}, "C2": {"Vzz_1e21_V_per_m2": 3.33, "asymmetry": 0.17}, "C3": {"Vzz_1e21_V_per_m2": 2.58, "asymmetry": 0.79}, "C4": {"Vzz_1e21_V_per_m2": 3.13, "asymmetry": 0.2}, "C5": {"Vzz_1e21_V_per_m2": 3.71, "asymmetry": 0.12}, "C6": {"Vzz_1e21_V_per_m2": 3.16, "asymmetry": 0.79}, "C7": {"Vzz_1e21_V_per_m2": 4.17, "asymmetry": 0.04}, "C8": {"Vzz_1e21_V_per_m2": 2.5, "asymmetry": 0.83}, "C9": {"Vzz_1e21_V_per_m2": 3.28, "asymmetry": 0.06}, "C10": {"Vzz_1e21_V_per_m2": 3.89, "asymmetry": 0.04}, "C11": {"Vzz_1e21_V_per_m2": 3.34, "asymmetry": 0.79}, "C12": {"Vzz_1e21_V_per_m2": 3.19, "asymmetry": 0.22}, "C13": {"Vzz_1e21_V_per_m2": 2.39, "asymmetry": 0.87}, "C14": {"Vzz_1e21_V_per_m2": 3.21, "asymmetry": 0.05}, "C15": {"Vzz_1e21_V_per_m2": 3.15, "asymmetry": 0.2}, "O": {"Vzz_1e21_V_per_m2": -13.9, "asymmetry": 0.74, "isotope": "17O", "quadrupole_coupling_size_MHz": 8.61, "highest_NQR_line_MHz": 2.38}, "Cl1": {"Vzz_1e21_V_per_m2": -3.4, "asymmetry": 0.93, "Vzz_axis": "at 73° to the line to its nearest atom, an H", "isotope": "35Cl", "quadrupole_coupling_size_MHz": 6.71, "highest_NQR_line_MHz": 3.81}, "Cl2": {"Vzz_1e21_V_per_m2": 4.21, "asymmetry": 0.52, "Vzz_axis": "at 64° to the line to its nearest atom, an H", "isotope": "35Cl", "quadrupole_coupling_size_MHz": 8.31, "highest_NQR_line_MHz": 4.34}, "Cl3": {"Vzz_1e21_V_per_m2": 1.67, "asymmetry": 0.77, "Vzz_axis": "at 63° to the line to its nearest atom, an H", "isotope": "35Cl", "quadrupole_coupling_size_MHz": 3.3, "highest_NQR_line_MHz": 1.81}}}, "structure": {"cell": {"a": 9.683, "b": 9.816, "c": 10.015, "alpha": 94.79, "beta": 109.42, "gamma": 113.21}, "sites": [["N", "2i", 0.1298, 0.3565, 0.2153], ["N", "2i", 0.2043, 0.7528, 0.8854], ["N", "2i", 0.332, 0.8055, 0.6822], ["H", "2i", 0.0414, 0.9196, 0.394], ["H", "2i", 0.0456, 0.3018, 0.8548], ["H", "2i", 0.168, 1.0329, 0.5395], ["H", "2i", 0.161, 0.6819, 0.1962], ["H", "2i", 0.2038, 0.0441, 0.2218], ["H", "2i", 0.3031, 0.8092, 0.4704], ["H", "2i", 0.3108, 0.0883, 0.0299], ["H", "2i", 0.3418, 0.3902, 0.9448], ["H", "2i", 0.3576, 0.4334, 0.3807], ["H", "2i", 0.4004, 0.0982, 0.4788], ["H", "2i", 0.4091, 0.1678, 0.8943], ["H", "2i", 0.4584, 0.7563, 0.2765], ["H", "2i", 0.5069, 0.4694, 0.219], ["Eu", "2i", 0.0296, 0.7275, 0.62], ["C", "2i", 0.0431, 0.3249, 0.0702], ["C", "2i", 0.1169, 0.3336, 0.971], ["C", "2i", 0.1334, 0.7179, 0.9808], ["C", "2i", 0.2217, 0.7173, 0.123], ["C", "2i", 0.2846, 0.3841, 0.0222], ["C", "2i", 0.292, 0.4079, 0.2634], ["C", "2i", 0.3341, 0.0857, 0.2491], ["C", "2i", 0.3655, 0.7935, 0.9294], ["C", "2i", 0.375, 0.4255, 0.1715], ["C", "2i", 0.387, 0.758, 0.1677], ["C", "2i", 0.3922, 0.8316, 0.5795], ["C", "2i", 0.3949, 0.1123, 0.1418], ["C", "2i", 0.437, 0.8308, 0.8205], ["C", "2i", 0.4429, 0.1158, 0.3917], ["C", "2i", 0.4611, 0.7983, 0.071], ["O", "2i", 0.1213, 0.9257, 0.4882], ["Cl", "2i", 0.0044, 0.568, 0.3581], ["Cl", "2i", 0.0859, 1.0005, 0.7818], ["Cl", "2i", 0.2589, 0.2881, 0.5662]], "relaxed_in": "r²SCAN+rVV10", "starting_structure": "a measured one from the Crystallography Open Database"}, "ground_state": {"method": "r²SCAN+rVV10", "program": "dft", "energy_above_hull_meV_per_atom": 204, "magnetic_order": "ferromagnetic", "kind_of_order_is_decided_in_this_method": false}, "notes_on_the_results": {"notes": ["In 10²¹ V/m², Vzz comes out as +8.43 (asymmetry 0.48) at Eu. That isn't given as a value, since the f shell isn't half full, and this calculation can't be relied on for which of its orbitals are filled.", "By Löwdin's projections, Cl1's p orbital along the axis of Vzz holds 1.88 electrons, and the two across it 1.81 each on average; Cl2's p orbital along the axis of Vzz holds 1.80 electrons, and the two across it 1.88 each on average; Cl3's p orbital along the axis of Vzz holds 1.84 electrons, and the two across it 1.86 each on average. These counts move charge from anions to cations, so they compare only between sites with like neighbours, and to about 0.03 electron. In our tests an imbalance of under 0.2 electron followed the gradient poorly.", "Where the asymmetry is near 1, Vzz's sign and axis say little.", "The remaining notes are on the crystal's structure and ground state.", "Its Eu has a moment of about 6 μB, which marks it as trivalent, or nearly so. The real trivalent ion has no moment in its ground state, since its orbital moment, which is left out here, cancels its spin. r²SCAN+rVV10 also puts its one empty majority-spin 4f level at or just above the Fermi level, which closes any real gap or makes it far too narrow.", "The magnetic order is undecided, since the lowest states are too close to rank with confidence."]}, "run_times": {"this_property": ["r²SCAN+rVV10 single point with electric field gradients (72 atoms, 4×4×4 k-mesh, spin-polarised): 9.6 min on 16 vCPUs (Intel Xeon).", "r²SCAN+rVV10 single point (72 atoms, 4×4×4 k-mesh, spin-polarised): 12 min on 16 vCPUs (Intel Xeon).", "Together these used 5.9 vCPU-hours."]}}